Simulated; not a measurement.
{"formula": "Al2(CN2)3", "space_group": "R-3c", "property": "band gap under pressure", "method": {"name": "r²SCAN, from cells of slightly less and more volume with the shape and atoms relaxed, at 0 K", "program": "dft", "known_error": "In our tests of r²SCAN on nine mostly stiff crystals without moments, the gap's dE/d ln V was on average 1.0 eV from the measured one and its dE/dP 7 meV per GPa, though a soft crystal's error per GPa can be many times that."}, "notes": ["The remaining notes are on the crystal's structure and ground state.", "The gap in r²SCAN is typically 20 to 30% too narrow, by our tests."], "caution": "Some of these results are doubtful; see the notes after them.", "values": {"gap_slope_with_pressure_meV_per_GPa": 7.0, "gap_slope_with_log_volume_eV": -0.66, "least_direct_gap_slope_with_log_volume_eV": 0.0, "hydrostatic_bulk_modulus_GPa": 95.3}, "structure": {"cell": {"a": 5.429, "c": 27.472}, "sites": [["Al", "12c", 0, 0, 0.1652], ["C", "18e", 0.3137, 0, 0.25], ["N", "36f", 0.001, 0.3874, 0.54]], "relaxed_in": "r²SCAN", "starting_structure": "a calculated one from the Alexandria database"}, "ground_state": {"method": "r²SCAN", "program": "dft", "energy_above_hull_meV_per_atom": 70, "band_gap_eV": 3.41, "magnetic_order": "none"}, "notes_on_the_results": {"notes": ["With 2% less and more volume (steps of 0.02 in ln V), and the shape and atoms relaxed, the pressure changes by +1.96 and −1.85 GPa, which is a bulk modulus of 95.3 GPa. Each 1% of volume changes a by 0.46% and c by 0.08%.", "The r²SCAN gap changes by +11 meV when squeezed and by −16 meV when stretched, so dE/d ln V is −0.66 eV and dE/dP is 7.0 meV per GPa.", "The least direct gap changes by −1 meV when squeezed and by −1 meV when stretched, so its dE/d ln V is 0.00 eV and its dE/dP is −0.1 meV per GPa. The two sides differ, so that slope is rough.", "A slope of under 1 eV in the volume is within the method's error, so even its sign is unsure."]}, "run_times": {"this_property": ["r²SCAN relaxation in a fixed cell, 5 runs (22 atoms, 196 k-points): from 7 s (1 step) to 15 s (5 steps) on 16 vCPUs (AMD EPYC), summing to 52 s.", "r²SCAN single point with band energies, 3 runs (22 atoms, 49 k-points): from 8 s (bands at 27 k-points) to 8 s (bands at 28 k-points) on 4 vCPUs (AMD EPYC), summing to 24 s.", "Together these used 15 vCPU-minutes."]}}